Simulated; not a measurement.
{"formula": "K2(OH)Br", "space_group": "P2_1/m", "property": "point defect", "of": {"defect": "K vacancy", "site": ["K", "2e", 0.205, 0.25, 0.3818]}, "method": {"name": "HSE06 supercell at one k-point, with the atoms held where r²SCAN left them after a search in PBEsol, and corrected for its size", "program": "VASP 6.6.1, with our DFT code for the band gap and the permittivities, and pydefect 0.10.1 for the correction", "known_error": "This sort of defect wasn't checked systematically, but donors' levels deeper than 0.1 eV were 0.3 eV from measured ones on average, and anion vacancies' 0.5 eV; it binds localised holes less deeply than our study in r²SCAN, by up to 2 eV in the widest gaps."}, "notes": ["The remaining notes are on the crystal's structure and ground state.", "The gap in r²SCAN is typically 20 to 30% too narrow, by our tests."], "caution": "Some of these results are doubtful; see the notes after them.", "structure": {"cell": {"a": 6.71, "b": 4.248, "c": 8.47, "beta": 108.15}, "sites": [["K", "2e", 0.205, 0.25, 0.3818], ["K", "2e", 0.2098, 0.25, 0.966], ["O", "2e", 0.8135, 0.25, 0.8281], ["H", "2e", 0.6622, 0.25, 0.7887], ["Br", "2e", 0.6784, 0.25, 0.3]], "relaxed_in": "r²SCAN", "starting_structure": "a calculated one from the Materials Project"}, "values": {"host_band_gap_eV": 5.17, "stable_charges": [0, -1], "further_charges_may_be_stable": true, "transition_levels": [{"charges": "0/-1", "above_valence_band_eV": 0.83, "below_conduction_band_eV": 4.34}]}, "ground_state": {"method": "r²SCAN", "program": "our DFT code", "energy_above_hull_meV_per_atom": 3, "magnetic_order": "none"}, "notes_on_the_results": {"notes": ["Charges from +1 to −1 were calculated, in a supercell of 50 atoms whose images lie 10.0 Å apart. There, at one mean-value k-point, away from Γ, VASP relaxed seven defect structures with PBEsol, and then, with r²SCAN, the best at each charge that the defect held. A relaxation stops, often at its first step in the second functional, once it is predicted to gain under 4 meV more in the first or 8 meV in the second, and that gain is counted. One that runs out of steps may have up to 50 meV left. The size correction (after Kumagai and Oba) uses a static permittivity of 5.4 to 6.2 by axis. Of two sites it is on the one that is lowest at a charge of −1, by 0.14 eV in PBEsol. Its other charges were started only there, and on another site its levels may differ.", "VASP then ran HSE06 on two of the defect's structures and on the perfect cell, with the atoms held. Those are the states that were stable in r²SCAN or might become so, and the hybrid hasn't tested any other charge. The valence-band top is the perfect cell's highest level, moved by r²SCAN's step from its k-point to the true top, and the gap of 5.2 eV is HSE06's by our DFT code.", "As the Fermi level rises through the gap, the defect's charge goes from 0 to −1. (0/−1) lies 0.83 eV above the valence-band top and 4.34 eV below the conduction-band bottom. No positive state was found to be stable in the gap (but no starting structure put a second hole into the first one's distortion).", "Counting from the valence-band top, the study from r²SCAN's energies, in the same gap, has (0/−1) at 2.02 eV. That study's energy at a charge of 0 isn't plain r²SCAN's, whose self-interaction tends to spread a carrier. The trapped hole's energy is taken from its orbital, as calculated in the same structure without that carrier.", "At a charge of −1, its 2 nearest O (at first 2.75 Å away) move about 0.25 Å outwards, its 2 nearest H (at first 2.86 Å away) move about 0.1 Å inwards, and its 2 nearest Br (at first 3.33 Å away) move about 0.1 Å outwards. At a charge of 0, with one unpaired electron and 83% of the atoms' spin on one O, its 2 nearest O (at first 2.75 Å away) move about 0.1 Å outwards, its 2 nearest H (at first 2.86 Å away) move about 0.3 Å inwards, and its 2 nearest Br (at first 3.33 Å away) move about 0.05 Å outwards.", "At a charge of 0, HSE06 leaves a force of 0.9 eV/Å, net of any in the perfect cell, on an atom, so that state might gain up to some tenths of an eV by relaxing. With self-interaction taken out, the study in r²SCAN traps a hole 2.02 eV from the valence-band top, at a charge of 0. Methods can differ by half an eV or more on such a carrier, even on one structure.", "HSE06 often makes so wide a gap too narrow, by a few tenths of an eV or, in the widest, by over 2 eV, so levels may lie further from one edge or both than is given, and one just inside the true gap may be missed."]}, "run_times": {"this_property": ["Our DFT code, r²SCAN single point (10 atoms, 36 k-points): 10 s on 4 vCPUs (Intel Xeon).", "Our DFT code, HSE06 single point with band energies (10 atoms, 30 k-points, bands at 3 k-points): 43 s on 16 vCPUs (Intel Xeon).", "Our DFT code, r²SCAN single point with band energies (10 atoms, 96 k-points, bands at 4 k-points): 13 s on 4 vCPUs (Intel Xeon).", "Our DFT code, r²SCAN DFPT Γ-point phonons, permittivity and Born charges with their ground state (10 atoms, 36 k-points, further k-points of its own for the field's response): 19 s on 16 vCPUs (AMD EPYC).", "pydefect, finite-size charge corrections, 14 runs: 2 to 4 s each on 4 vCPUs, summing to 30 s.", "Its runs, timed or not, include those on the perfect crystal, and the semilocal search for the defect's structures."]}}